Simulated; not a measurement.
{"formula": "SrAu2ZnIn", "space_group": "I-4m2", "property": "orbital make-up of the electronic states", "method": {"name": "r²SCAN, with Löwdin's projections of the states", "program": "our DFT code", "known_error": "In our tests on 61 crystals, our DFT code and VASP agreed within 0.05 eV on a centre and 1 point on a share nine times in ten, but another choice of orbitals often changes a share by 10 to 60% of itself, and typically moves a centre by 0.1 eV, or by 0.3 for an early metal's d and 0.7 for a metal's p."}, "notes": ["Our DFT code projects the states on free atoms' orbitals, made orthogonal by Löwdin's method, and our own script averages over energy, so counts and shares are approximate.", "A shell's centre is the mean energy of the middle 80% of its filled states, over all its element's atoms, and its marks are the means around their 10% and 90% points. Its count includes its share of the bonds, so a formally empty shell has one too.", "In our tests against measurement (in arXiv:1505.05245 and arXiv:2007.11150), r²SCAN put the d states of Zn and Cd 1.6 to 3.2 eV too high.", "Energies are from the Fermi level, and states are counted down to −12 eV, or −17 for Zn 3d, In 5s and In 5p. A shell may have gaps between its marks, so its centre is a mean and needn't be a level. Weight in a distant band can pull a mark far out, and the centre too.", "Densities of states are of both spins, and are converged to about 5%, except beside narrow peaks and in dips. Those at the Fermi level are averaged over about 0.1 eV, so beside a steep edge they take in its tail.", "The rest of the states lies in shells that aren't named, such as most elements' outer s, or in no orbital, as between the atoms. Most metals' empty p shells aren't projected on, so their neighbours' counts and shares take in part of that weight.", "The empty d shell of Sr is projected on for the shares, and not for the counts.", "The d shell of Sr is wide enough to take in part of the neighbours' states, so its weight at the Fermi level can be too high.", "These states are calculated without spin–orbit coupling, which would split Au 5d and In 5p."], "values": {"filled_shells": {"Au 5d": {"electrons_per_atom": 9.7, "centre_eV": -4.86, "lower_mark_eV": -5.9, "upper_mark_eV": -3.8}, "Zn 3d": {"electrons_per_atom": 10.0, "centre_eV": -7.53, "lower_mark_eV": -7.7, "upper_mark_eV": -7.1}, "In 5s": {"electrons_per_atom": 1.6, "centre_eV": -5.61, "lower_mark_eV": -8.5, "upper_mark_eV": -1.4}, "In 5p": {"electrons_per_atom": 2.7, "centre_eV": -3.15, "lower_mark_eV": -6.7, "upper_mark_eV": -0.4}}, "states_at_the_fermi_level_per_eV_per_atom": 0.48, "mean_states_per_eV_per_atom_in_ranges_from_the_fermi_level": {"−1.5 to 0 eV": 0.36, "−0.3 to 0 eV": 0.44, "0 to 0.3 eV": 0.49, "0 to 1.5 eV": 0.42}, "shares_at_the_fermi_level_percent": {"In 5p": 29, "Sr 4d": 27, "Au 5d": 7, "In 5s": 3, "the rest": 33}, "states_at_the_fermi_level_per_eV_per_atom_of_its_element": {"Sr 4d": 0.66, "Au 5d": 0.084, "Zn 3d": 0.006, "In 5s": 0.081, "In 5p": 0.7}}, "structure": {"cell": {"a": 4.34, "c": 12.255}, "sites": [["Sr", "2a", 0, 0, 0], ["Au", "4e", 0, 0, 0.3871], ["Zn", "2c", 0, 0.5, 0.25], ["In", "2d", 0, 0.5, 0.75]], "relaxed_in": "r²SCAN", "starting_structure": "a calculated one from the Alexandria database"}, "ground_state": {"method": "r²SCAN", "program": "our DFT code", "energy_above_hull_meV_per_atom": 22, "magnetic_order": "none"}, "notes_on_the_results": {"notes": ["Within 1.5 eV of the Fermi level the density of states, per eV and atom and averaged over about 0.1 eV, is highest (0.50) at +0.05 eV. Within 1.5 eV of the Fermi level it is lowest (0.31) at the upper end of that range."]}, "run_times": {"this_property": ["Our DFT code, r²SCAN single point with density of states, 2 runs (5 atoms, 9×9×9 k-mesh, 16×16×16 k-mesh for the density of states): 76 s each on 4 vCPUs (AMD EPYC).", "Of these, the runs added for the analysis of the shells (methods run: r²SCAN) used 5.1 vCPU-minutes.", "Of these, the runs added for the analysis of the Fermi level (methods run: r²SCAN) used 5.1 vCPU-minutes.", "A calculation may also rest on runs that weren't added for it."]}}